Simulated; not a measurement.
{"formula": "MgIn2S4", "space_group": "Imma", "property": "relaxed structure and ground state", "method": {"name": "HSEsol", "program": "dft", "in_general": "The crystal is relaxed with density functional theory in a plane-wave PAW code, using HSEsol, a hybrid of PBEsol with a quarter of exact exchange at short range, with spin. DFT starts from a learned potential's guess (PET-MAD or PET-OMat) where that lies near the starting structure, and from the starting structure too where the guess goes far. A few collinear magnetic orders are tried wherever a moment survives, and the relaxation keeps the starting symmetry unless such an order lowers it. All this is at 0 K, for perfectly ordered crystals, without zero-point energy, spin–orbit coupling, a Hubbard U or long-range dispersion forces. Here r²SCAN relaxes each crystal first and searches its magnetic orders. HSEsol then relaxes it again on a coarser k-mesh, and its energy is corrected to the usual mesh by the change that r²SCAN shows between the two. In HSE06, where we tested it, that leaves an error of about 2 meV per atom in an insulator, and up to 20 in a metal. Where both functionals give a crystal no moments and a gap of over 0.15 eV, and r²SCAN shows that the coarser mesh displaces its structure, that is corrected in the same way.", "caveats": ["HSEsol keeps HSE06's screening length, which HSE06's authors chose partly by its agreement with 13 solids' measured band gaps, and this crystal may have been among them.", "The real crystal is a cubic spinel that is mostly inverse, with Mg and In mixed on the octahedral sites. This is an ordered model of the wholly inverse one, in Imma, whose a and b axes lie at 45° to the cube's."]}, "values": {"volume_Å3_per_atom": 21.6, "density_g_per_cm3": 4.2, "formation_energy_eV_per_atom": -0.981, "band_gap_eV": 2.04, "least_direct_gap_eV": 2.04, "magnetic_order": "none"}, "structure": {"cell": {"a": 7.594, "b": 7.498, "c": 10.622}, "sites": [["Mg", "4a", 0, 0, 0], ["In", "4c", 0.25, 0.25, 0.25], ["In", "4e", 0, 0.25, 0.6152], ["S", "8h", 0, 0.0125, 0.242], ["S", "8i", 0.2286, 0.25, 0.0085]], "relaxed_in": "HSEsol", "starting_structure": "a guess, made by putting its elements into the structure of NiFe2O4 from the Materials Project", "before_relaxation": {"space_group": "Imma", "cell": {"a": 7.584, "b": 7.587, "c": 10.657}, "sites": [["Mg", "4a", 0, 0, 0], ["In", "4c", 0.25, 0.25, 0.25], ["In", "4e", 0, 0.25, 0.6225], ["S", "8h", 0, 0.0135, 0.2477], ["S", "8i", 0.2404, 0.25, 0.0084]]}}, "notes_on_the_results": {"notes": ["Relaxed MgIn₂S₄: space group Imma, 14 atoms in the primitive cell, 21.60 Å³ per atom, 4.20 g/cm³", "Neighbours: Mg has 6 S (4 at 2.56 and 2 at 2.57 Å) [MgS₆ octahedron, angles 86 to 94°]. In1 has 6 S (2 at 2.57 and 4 at 2.60 Å) [InS₆ octahedron, angles 85 to 95°]. In2 has 4 S (2 at 2.44 and 2 at 2.49 Å) [InS₄ tetrahedron, angles 105 to 115°]. S1 has 3 In (1 at 2.49 and 2 at 2.60 Å) and 1 Mg at 2.57 Å. S2 has 2 In at 2.44 and 2.57 Å and 2 Mg at 2.56 Å. The shortest Mg–Mg distance is 3.75 Å, Mg–In 3.76 Å and In–In 3.80 Å.", "Formation energy: −0.981 eV per atom, from hcp Mg (space group P6_3/mmc), tetragonal In (space group I4/mmm) and orthorhombic S₈ (space group Fddd).", "Magnetism: no moments.", "r²SCAN had relaxed the crystal to 22.25 Å³ per atom.", "Band gap (HSEsol): 2.04 eV, direct, at Γ. On this structure r²SCAN's gap is 1.67 eV, and direct."]}, "run_times": {"this_calculation": ["The learned potential PET-MAD, first guess at the structure, which DFT may not use (14 atoms): 12 s on 4 vCPUs (Intel Xeon).", "r²SCAN single point, 4 runs (14 atoms): from 7 s (16 k-points) to 13 s (5×5×5 k-mesh) on 4 vCPUs (AMD EPYC), summing to 39 s.", "r²SCAN relaxation (14 atoms, 3×3×3 k-mesh, 4 steps): 7 s on 4 vCPUs (AMD EPYC).", "HSEsol relaxation (14 atoms, 16 k-points, 5 steps): 96 s on 16 vCPUs (AMD EPYC).", "r²SCAN single point with band energies (14 atoms, 3×3×3 k-mesh, bands at 55 k-points): 6 s on 16 vCPUs (AMD EPYC).", "r²SCAN single point with band energies, 2 runs (14 atoms, 3×3×3 k-mesh): 6 s (bands at 15 k-points) and 10 s (bands at 33 k-points) on 4 vCPUs (AMD EPYC).", "HSEsol single point with band energies (14 atoms, 3×3×3 k-mesh, bands at 3 k-points): 37 s on 16 vCPUs (AMD EPYC).", "Together these used 42 vCPU-minutes."]}}